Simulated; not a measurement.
{"formula": "CdGa2Br2Cl6", "space_group": "P-3", "property": "refractive index and optical absorption", "method": {"name": "r²SCAN+rVV10 by independent particles, moved to HSE06's gap, without excitons, local fields, phonons or spin–orbit coupling", "program": "dft", "known_error": "In our tests on 54 crystals with direct gaps over 1.2 eV, it missed the refractive index measured below the gap by 3% on average, while Abbe numbers were about a quarter too high, and absorption near the edge was often only half the measured."}, "notes": ["Local fields would lower the index and the absorption most for light polarised perpendicular to its layers. In our tests on four layered semiconductors, that index less the one within the layers was 0.2 to 0.6 too high, so a large birefringence may be half the real one, and a small one many times too small or of the wrong sign.", "The onsets share the error of HSE06's gap. In our tests on 31 oxides and halides of Zn, Cd, Ga, In, Ge, Sn or Sb, HSE06's gap was nearly always narrower than the measured one, by 0.55 eV on average.", "The remaining notes are on the crystal's structure and ground state.", "The gap of a halide in r²SCAN+rVV10 is typically 25 to 35% too narrow, by our tests."], "caution": "The crystal's structure or ground state is in some doubt; see the notes after the results.", "structure": {"cell": {"a": 6.327, "c": 9.194}, "sites": [["Cd", "1a", 0, 0, 0], ["Ga", "2d", "1/3", "2/3", 0.2546], ["Br", "2d", "1/3", "2/3", 0.4995], ["Cl", "6g", 0.0027, 0.343, 0.1649]], "relaxed_in": "r²SCAN+rVV10", "starting_structure": "a calculated one from the Alexandria database"}, "values": {"refractive_index_at_long_wavelengths": 1.77, "electronic_permittivity": 3.14, "refractive_index_at_589_nm": 1.81, "refractive_index_at_589_nm_by_polarisation": {"across c": 1.78, "along c": 1.86}, "birefringence_at_long_wavelengths": 0.067, "birefringence_at_589_nm": 0.077, "abbe_number": 31, "onset_of_direct_absorption_at_1_per_μm_eV": 4.07, "onset_above_band_gap_eV": 0.84, "onset_of_direct_absorption_at_10_per_μm_eV": 5.25, "direct_absorption_at_589_nm_per_μm": 0, "efficiency_of_an_ideal_solar_cell_0.5_μm_thick_by_direct_absorption_percent": 0.4}, "ground_state": {"method": "r²SCAN+rVV10", "program": "dft", "energy_above_hull_meV_per_atom": 36, "magnetic_order": "none"}, "notes_on_the_results": {"notes": ["Every transition is moved up by 0.75 eV, which makes the least direct gap 3.52 eV, as in HSE06. The band gap in HSE06 is 3.23 eV, and without phonons nothing is absorbed between the two.", "The transition across r²SCAN+rVV10's least direct gap, at Γ, is weak: its Kane energy 2|p|²/m is 0.30 eV, as a mean over polarisations (0.44 across c and 0.00 along c). That is summed over the 2 transitions within about 0.03 eV of the lowest. The first transition at that point whose mean Kane energy is 1 eV or more lies 1.23 eV higher.", "Direct absorption that is under 1 per μm, but can still matter in a thick piece, begins at the least direct gap of 3.52 eV.", "Some polarisation reaches 1 per μm at 3.77 eV, and at 4.13 eV all of them do, a spread of 0.36 eV. By axis, it is first reached at 3.77 eV across c and 4.13 eV along c.", "Up to 11 eV, the mean ε₂, smoothed by 0.1 eV, has 5 peaks, of which the lowest in energy and the most prominent are 2.5 at 7.2 eV, 3.9 at 9.1 eV, 4.1 at 9.9 eV and 4.1 at 10.6 eV.", "The remaining notes are on the crystal's structure and ground state.", "The crystal's relaxation moved far from the starting structure."]}, "run_times": {"this_property": ["HSE06 single point with band energies (11 atoms, 36 k-points, bands at 3 k-points): 22 s on 16 vCPUs (Intel Xeon).", "r²SCAN+rVV10 single point with independent-particle optics (11 atoms, 75 k-points, 108 bands, k·p interpolation between the k-points): 49 s on 4 vCPUs (Intel Xeon).", "r²SCAN+rVV10 single point with independent-particle optics (11 atoms, 75 k-points, 1 k-point for the optics, 25 empty bands): 42 s on 4 vCPUs (Intel Xeon).", "Together these used 12 vCPU-minutes."]}}